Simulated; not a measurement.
{"formula": "ScNiCuGa", "space_group": "F-43m", "property": "orbital make-up of the electronic states", "method": {"name": "r²SCAN, with Löwdin's projections of the states", "program": "our DFT code", "known_error": "In our tests on 61 crystals, our DFT code and VASP agreed within 0.05 eV on a centre and 1 point on a share nine times in ten, but another choice of orbitals often changes a share by 10 to 60% of itself, and typically moves a centre by 0.1 eV, or by 0.3 for an early metal's d and 0.7 for a metal's p."}, "notes": ["Our DFT code projects the states on free atoms' orbitals, made orthogonal by Löwdin's method, and our own script averages over energy, so counts and shares are approximate.", "A shell's centre is the mean energy of the middle 80% of its filled states, over all its element's atoms, and its marks are the means around their 10% and 90% points. Its count includes its share of the bonds, so a formally empty shell has one too.", "Energies are from the Fermi level, and states are counted down to −12 eV, or −17 for Sc 3d, Ga 4s and Ga 4p. A shell may have gaps between its marks, so its centre is a mean and needn't be a level. Weight in a distant band can pull a mark far out, and the centre too.", "Densities of states are of both spins, and are converged to about 5%, except beside narrow peaks and in dips. Those at the Fermi level are averaged over about 0.1 eV, so beside a steep edge they take in its tail.", "The rest of the states lies in shells that aren't named, such as most elements' outer s, or in no orbital, as between the atoms. Most metals' empty p shells aren't projected on, so their neighbours' counts and shares take in part of that weight.", "The d shell of Sc is wide enough to take in part of the neighbours' states, so its weight in the filled states and at the Fermi level can be too high."], "structure": {"cell": {"a": 6.062}, "sites": [["Sc", "4a", 0, 0, 0], ["Ni", "4c", 0.25, 0.25, 0.25], ["Cu", "4d", 0.75, 0.75, 0.75], ["Ga", "4b", 0.5, 0.5, 0.5]], "relaxed_in": "r²SCAN", "starting_structure": "a calculated one from the Open Quantum Materials Database"}, "values": {"filled_shells": {"Sc 3d": {"electrons_per_atom": 2.0, "centre_eV": -2.44, "lower_mark_eV": -5.7, "upper_mark_eV": -0.3}, "Ni 3d": {"electrons_per_atom": 8.9, "centre_eV": -1.85, "lower_mark_eV": -3.0, "upper_mark_eV": -0.9}, "Cu 3d": {"electrons_per_atom": 9.7, "centre_eV": -3.58, "lower_mark_eV": -4.3, "upper_mark_eV": -2.5}, "Ga 4s": {"electrons_per_atom": 1.2, "centre_eV": -7.18, "lower_mark_eV": -8.8, "upper_mark_eV": -2.8}, "Ga 4p": {"electrons_per_atom": 2.9, "centre_eV": -3.15, "lower_mark_eV": -5.5, "upper_mark_eV": -0.6}}, "states_at_the_fermi_level_per_eV_per_atom": 0.53, "mean_states_per_eV_per_atom_in_ranges_from_the_fermi_level": {"−1.5 to 0 eV": 0.63, "−0.3 to 0 eV": 0.51, "0 to 0.3 eV": 0.56, "0 to 1.5 eV": 0.33}, "shares_at_the_fermi_level_percent": {"Sc 3d": 33, "Ni 3d": 28, "Ga 4p": 21, "Cu 3d": 7, "Ga 4s": 1, "the rest": 9}, "states_at_the_fermi_level_per_eV_per_atom_of_its_element": {"Sc 3d": 0.71, "Ni 3d": 0.59, "Cu 3d": 0.16, "Ga 4s": 0.027, "Ga 4p": 0.45}}, "ground_state": {"method": "r²SCAN", "program": "our DFT code", "energy_above_hull_meV_per_atom": 50, "magnetic_order": "none"}, "notes_on_the_results": {"notes": ["Within 1.5 eV of the Fermi level the density of states, per eV and atom and averaged over about 0.1 eV, is highest (1.27) at the lower end of that range. Within 1.5 eV of the Fermi level it is lowest (0.19) at +0.95 eV."]}, "run_times": {"this_property": ["Our DFT code, r²SCAN single point with density of states (4 atoms, 10×10×10 k-mesh, 19×19×19 k-mesh for the density of states): 22 s on 4 vCPUs (AMD EPYC)."]}}